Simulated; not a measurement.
{"material": "amorphous Zr₀.₇Sr₀.₃O₁.₂₄N₀.₃₁ on GaN", "family": "amorphous insulators on GaN and silicon carbide", "design": {"channel": "GaN", "host": "Zr", "guest": "Sr", "share": 0.3, "nitrogen": 0.2}, "what": "band alignment of amorphous Zr₀.₇Sr₀.₃O₁.₂₄N₀.₃₁ on GaN(0001)", "method": "The line-up is the mean of 10 stacks in r²SCAN, and the insulator's edges are the median of 6 vibrating cells in dielectric-dependent PBE0. All were quenched with the learned potential PET-MAD. The channel's edges are HSE06's, with spin–orbit coupling. The code is our DFT code, but for the channel's lattice and spin–orbit shift and the permittivity, which are VASP's. The interfaces are abrupt, with no interlayer. A stack has a gap if r²SCAN gives it over 0.3 eV at its one k-point. The others are averaged in, and the barriers are unsound if they are the majority. The optical permittivity is from r²SCAN in VASP.", "check_against_measurements": {"summary": "Barriers for holes were compared with 18 photoemission values from three groups, mostly of simple oxides on GaN. A change of insulator within one group's values was 0.63 eV off, against 1.03 eV for predicting no change, but among the metal oxides alone it was hardly better than predicting no change. Barriers for electrons failed the same check (1.6 eV off, no better than no change), and oxynitrides, the interface's own dipole and the other properties are unchecked.", "properties": {"barrier for holes": {"bar": "missed, with an error in a change of 0.63 eV, where 0.5 was allowed and predicting no change gives 1.03", "least_change_taken_as_resolved": "0.65 eV"}}, "failed": {"barrier for electrons": "an error in a change of 1.63 eV, against a bar of 0.50 and 1.60 for predicting no change"}}, "caveats": ["The hybrid's gaps of these glasses can miss those of real films by about 2 eV either way. Silica's is 9.9 eV against a measured 8.9 (Afanas'ev and Stesmans, 2000), and MgO's barriers on GaN are 2.3 eV for holes and 0.1 for electrons, against a measured 1.2 and 2.8 (Supardan and colleagues, 2019)."], "caution": "Some of these results are doubtful; see the notes after them.", "against_photoemission": "This very pair wasn't compared. In the check's ZrO₂ on GaN, the insulator's conduction edge over the channel's valence edge is 0.32 eV below one group's measured value, and the barrier for holes is 0.75 eV above one group's measured value. Nitrogen moves the valence edge, and this design may miss by another amount.", "percent_of_stacks_with_a_gap": 100.0, "channel_gap_ev": 3.154, "values": {"electron_barrier_ev": 1.458, "hole_barrier_ev": -0.166, "insulator_gap_ev": 4.446, "density_g_cm3": 4.876, "optical_permittivity": 4.423}, "standard_errors_of_sampling": {"electron_barrier_ev": 0.115, "hole_barrier_ev": 0.121, "insulator_gap_ev": 0.076, "density_g_cm3": 0.041, "optical_permittivity": 0.051}, "definitions": "The barrier for holes is the channel's valence edge less the insulator's, and that for electrons is the insulator's conduction edge less the channel's. By our own rule, the glass's valence edge passes over one filled level for every 20 anions, which in oxides usually puts it 0.2 to 0.7 eV under the highest, and with nitrogen can put it further. Its conduction edge passes over up to as many empty levels that are spread over fewer than ten atoms.", "notes_on_the_results": {"known_limit": "Against 12 measured cases on GaN and SiC, ten of this method's conduction edges were within about 0.8 eV, as often high as low. MgO's was about 3 eV too low, and that of an oxide of Al and Ti 1.5 eV too high. So a change in the barrier for electrons between insulators was no better than predicting none. "}, "run_times": ["r²SCAN and HSE06 on the channel's crystal in our DFT code (4 atoms): 11 s on 16 vCPUs (Intel Xeon).", "melt, quench and vibrations of the glass with PET-MAD, 6 runs (102 atoms): 1,899 to 3,246 s each on 4 vCPUs (AMD EPYC).", "r²SCAN relaxation of the glass in our DFT code, 6 runs (102 atoms): 180 to 456 s each on 16 vCPUs (AMD EPYC, Intel Xeon).", "levels of the glass in our DFT code, once with HSE06 and twice with dielectric-dependent PBE0, 6 runs (102 atoms): 220 to 467 s each on 16 vCPUs (AMD EPYC, Intel Xeon).", "melt and quench of the insulator on the channel with PET-MAD, 10 runs (278 atoms): 698 to 2,138 s each on 16 vCPUs (AMD EPYC, Intel Xeon).", "r²SCAN relaxation of the stack in our DFT code, 10 runs (368 atoms): 412 to 1,129 s each on 16 vCPUs (AMD EPYC, Intel Xeon)."]}